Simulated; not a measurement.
{"formula": "C15H15ClCuN3", "space_group": "Cmc2_1", "property": "relaxed structure and formation energy", "method": {"name": "r²SCAN+rVV10", "program": "dft", "known_error": "On molecular and organic crystals with hydrogen in our tests, none with a Hubbard U, it put 14 formation energies 0.1 eV per atom below their measured enthalpies, and made volumes 5% too small, on average. Its competing phases and elements may have used any of our builds. Put on one zero, their energies agreed within 0.13 meV per atom in nine of ten, but about one magnetic run in fifty ended in another state."}, "notes": ["The hull is built from a list of measured and predicted phases of these elements, in the same method. Most of those were relaxed by a learned potential and then loosely by DFT, which in a few left the potential's cell as it was.", "In our tests the cohesive energies of 22 transition metals missed by 0.4 eV per atom on average, and a compound carries its elements' errors in proportion.", "The formation energy leaves out zero-point energy, which matters with so much hydrogen.", "The cohesive energy is relative to free atoms, and not to free molecules.", "An organic compound can lie far above the hull and still keep, since its bonds change only over high barriers.", "The groups are judged by their atoms' distances, and leave out bonds to metals.", "A label such as N1 counts that element's sites, in the structure's order.", "The formation energy is relative to N₂ molecules, H₂ molecules, fcc Cu, graphite and Cl₂ molecules.", "Our list of phases has no other structure of this formula, so none was compared.", "r²SCAN binds monovalent Cu in halides too weakly against divalent Cu and the metal, by 0.3 to 0.5 eV for each Cu atom in our tests against measurement. So it makes the real CuCl, CuBr and CuI unstable, and halides with less Cu too stable.", "r²SCAN+rVV10 puts Cu's and Ag's filled d levels too high, so such a compound's gap is typically 0.6 to 1.1 eV too narrow, and can close."], "values": {"formation_energy_eV_per_atom": -0.043, "energy_above_hull_meV_per_atom": 208, "cohesive_energy_eV_per_atom": 4.91, "band_gap_eV": 2.08, "gap_is_direct": false, "least_direct_gap_eV": 2.1, "density_g_per_cm3": 1.44, "volume_Å3_per_atom": 11.05, "magnetic_order": "none", "covalent_groups_of_non_metals_per_formula_unit": {"C5H5N": 3}, "dimensions_of_bonding": 0, "is_polar": true, "nearest_neighbours_Å": {"H–C": 1.08, "N–C": 1.35, "N–Cu": 1.98, "Cu–Cl": 2.43}, "neighbours": {"N1 and N2": "2 C at 1.35 Å (118° apart) and 1 Cu at 1.98 to 1.99 Å", "H1, H2, H3, H4, H5, H6, H7, H8, H9 and H10": "1 C at 1.08 to 1.09 Å", "Cu": "3 N (2 at 1.98 and 1 at 1.99 Å) and 1 Cl at 2.43 Å [CuN₃Cl tetrahedron, angles 103 to 117°]", "C1, C3, C6 and C7": "1 H at 1.08 to 1.09 Å, 1 N at 1.35 Å and 1 C at 1.38 to 1.39 Å (N–C–C 123°)", "C2, C4, C5, C8, C9 and C10": "1 H at 1.08 Å and 2 C at 1.38 to 1.39 Å (C–C–C 118 to 119°)", "Cl": "1 Cu at 2.43 Å"}, "lowest_mixture_of_other_formulas": [{"formula": "C", "share_of_atoms": 0.393}, {"formula": "NH3", "space_group": "P2_13", "share_of_atoms": 0.229, "formation_energy_eV_per_atom": -0.365, "structure_is_from": "the Materials Project"}, {"formula": "CH4", "space_group": "I-43m", "share_of_atoms": 0.179, "formation_energy_eV_per_atom": -0.258, "structure_is_from": "the Materials Project"}, {"formula": "NH4Cl", "space_group": "P-43m", "share_of_atoms": 0.171, "formation_energy_eV_per_atom": -0.706, "structure_is_from": "the Materials Project"}, {"formula": "Cu", "share_of_atoms": 0.029}], "energy_above_that_mixture_meV_per_atom": 208}, "structure": {"cell": {"a": 13.936, "b": 9.708, "c": 11.438}, "sites": [["N", "4a", 0, 0.2167, 0], ["N", "8b", 0.1207, 0.0283, 0.3598], ["H", "4a", 0, 0.0692, 0.1312], ["H", "4a", 0, 0.2376, 0.2932], ["H", "4a", 0, 0.377, 0.8833], ["H", "4a", 0, 0.4384, 0.5374], ["H", "4a", 0, 0.4915, 0.2451], ["H", "8b", 0.0937, 0.1292, 0.5164], ["H", "8b", 0.1597, 0.0594, 0.7031], ["H", "8b", 0.1466, 0.2548, 0.839], ["H", "8b", 0.1883, 0.4241, 0.684], ["H", "8b", 0.2418, 0.2701, 0.5107], ["Cu", "4a", 0, 0.0777, 0.8726], ["C", "4a", 0, 0.1791, 0.1133], ["C", "4a", 0, 0.2741, 0.2039], ["C", "4a", 0, 0.3523, 0.9757], ["C", "4a", 0, 0.4136, 0.1775], ["C", "4a", 0, 0.4534, 0.0608], ["C", "8b", 0.144, 0.1192, 0.4442], ["C", "8b", 0.1811, 0.0151, 0.2688], ["C", "8b", 0.2116, 0.3154, 0.8458], ["C", "8b", 0.2266, 0.1985, 0.4403], ["C", "8b", 0.235, 0.4093, 0.7587], ["Cl", "4a", 0, 0.2139, 0.6948]], "relaxed_in": "r²SCAN+rVV10", "before_relaxation": {"source": "a measured one from the Crystallography Open Database", "space_group": "Cmc2_1", "cell": {"a": 14.349, "b": 9.831, "c": 11.685}, "sites": [["N", "4a", 0, 0.2206, 0], ["N", "8b", 0.1199, 0.0316, 0.363], ["H", "4a", 0, 0.0911, 0.1294], ["H", "4a", 0, 0.2512, 0.2757], ["H", "4a", 0, 0.3796, 0.8972], ["H", "4a", 0, 0.4497, 0.5374], ["H", "4a", 0, 0.486, 0.2277], ["H", "8b", 0.1034, 0.1296, 0.5081], ["H", "8b", 0.1623, 0.0442, 0.7138], ["H", "8b", 0.1624, 0.261, 0.8431], ["H", "8b", 0.1978, 0.4202, 0.7013], ["H", "8b", 0.2381, 0.2579, 0.5009], ["Cu", "4a", 0, 0.0788, 0.8705], ["C", "4a", 0, 0.1851, 0.1104], ["C", "4a", 0, 0.2795, 0.198], ["C", "4a", 0, 0.3536, 0.9755], ["C", "4a", 0, 0.419, 0.1691], ["C", "4a", 0, 0.457, 0.0586], ["C", "8b", 0.1437, 0.1195, 0.4441], ["C", "8b", 0.178, 0.0178, 0.2731], ["C", "8b", 0.217, 0.3153, 0.8484], ["C", "8b", 0.2239, 0.1968, 0.4404], ["C", "8b", 0.2385, 0.4071, 0.7644], ["Cl", "4a", 0, 0.2106, 0.6956]]}}, "measured": ["Measured at 173 K: a = 14.349 Å, b = 9.831 Å and c = 11.685 Å (Scholz et al., Acta Crystallographica E, 2002; COD 2200937). The relaxed volume is 6.1% smaller. In the measured cell, the relaxed fractional coordinates put every atom but H within 0.12 Å of its measured place, and every H within 0.25 Å. A measured place of H is often rough, above all where it was found with X-rays, which hardly see H and put it too near the atom that it is bonded to."], "notes_on_the_results": {"notes": ["DFT reaches this structure both by itself and after a learned potential has taken the relaxation's first steps. No distortion of lower symmetry was looked for, except any that an order of spins or orbitals brings, so the crystal may be unstable against one.", "Its volume ends 6% smaller than in the measured structure from which it began. The calculation leaves out thermal and zero-point expansion.", "The strongest bonds, judged by their lengths, form separate CuC₁₅N₃H₁₅Cl groups, and the shortest contact between those is H–H at 2.03 Å. Between atoms other than H it is C–C at 3.32 Å.", "No moments survive from a start with parallel spins.", "The band gap is indirect, from the zone-boundary point k = (0.5, 0.5, 0) to the zone-boundary point k = (1, 0, 0). The least direct gap lies at the zone-boundary point k = (1, 0, 0). Here k is in the reciprocal axes of the conventional cell."]}, "run_times": {"relaxation_and_ground_state": ["The learned potential PET-MAD, first guess at the structure, which DFT may not use (70 atoms): 38 s on 4 vCPUs (Intel Xeon).", "r²SCAN+rVV10 single point, 2 runs (70 atoms, 16 k-points, spin-polarised): 16 to 17 s each on 16 vCPUs (AMD EPYC).", "r²SCAN+rVV10 relaxation, 4 runs (70 atoms): from 13 s (8 k-points, 5 steps) to 1.8 min (16 k-points, 12 steps) on 16 vCPUs, summing to 2.9 min.", "r²SCAN+rVV10 single point with band energies, 2 runs (70 atoms, 16 k-points): 23 s (bands at 17 k-points) and 33 s (bands at 40 k-points) on 16 vCPUs (AMD EPYC).", "Together these used 72 vCPU-minutes."]}}